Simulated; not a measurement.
{"material": "amorphous Tm₀.₉La₀.₁O₁.₅ on Ga₂AsSb", "family": "amorphous insulators on silicon, germanium and other cubic channels", "design": {"channel": "Ga2AsSb", "host": "Tm", "guest": "La", "share": 0.1, "nitrogen": 0}, "what": "one periodic stack of amorphous Tm₀.₉La₀.₁O₁.₅ and Ga₂AsSb(001), with two interfaces", "formula": "Ga48La5Tm49As20O93Sb20", "method": "A stack is periodic, with two abrupt interfaces on Ga₂AsSb(001), and has no native oxide, interlayer, hydrogen or fixed charge. Both of the channel's faces end in Ga. The insulator has just enough extra anions to take the electrons of the faces' cut bonds. The channel is an unstrained, ordered cell of eight atoms, and not a random alloy. The insulator was melted and quenched between the faces by the learned potential PET-MAD, with every mass set to 25 u, under restraints that keep the channel whole, its back bonds free of anions, the anions apart and the film unpolarised. Then r²SCAN relaxed it for up to about eight steps at one k-point, with the channel's inner planes held, and lined up the two sides by the potentials at their atoms. The insulator's edges are medians over 6 cells of the glass alone, which PET-MAD quenched and r²SCAN relaxed. They are from PBE0 with 1/ε∞ of exact exchange, in one snapshot of PET-MAD's zero-point and 300 K vibrations. The channel's edges are HSE06's at r²SCAN's lattice, with the valence edge raised as spin–orbit coupling raises r²SCAN's. The code is our DFT code, but for the channel's lattice and spin–orbit shift and the glass's ε∞, which are VASP's.", "check_against_measurements": {"summary": "This method failed its check, against internal photoemission from one group on 12 channels and photoemission from seven groups on silicon. Between channels, a change in the insulator's conduction edge over the channel's valence edge was 0.68 eV off (root mean square), where 0.5 was allowed and predicting no change gives 0.70. A change of insulator was 0.69 eV off for electrons, against 0.64, and 0.87 for holes, against 0.92. Without silica, both were about twice as far off as predicting no change. Against internal photoemission, the conduction edges of insulators other than silica lay 0.5 eV too low on silicon, on average, and 0.5 eV too high on germanium. Barriers for holes were 0.7 eV too high on average, and Al₂O₃'s and HfO₂'s on silicon 0.9 to 2.3 eV too high. Nine of the alloy channels weren't compared, SiGe among them. The channel's gap, which the barrier for electrons subtracts, is unchecked, as are the density, the permittivity and the bonds.", "properties": {}}, "known_limit": "Where our DFT code holds a lanthanide's 4f shell in the core, it uses pslibrary's PAW files with an added f projector. That projector was set by agreement with VASP, so a repeat in VASP isn't wholly independent.", "caveats": ["The potential feels no long-range field, and it sets where the ions near the interface end up, and so the interface's dipole. Melting eight pairs again in r²SCAN moved their mean barriers by up to 0.7 eV, and the standard errors leave that out.", "A stack has a gap if r²SCAN gives it over 0.3 eV at its one k-point. The others are averaged in, and the mean is unsound if they are the majority.", "The learned potential treated Tm as Lu. DFT has Tm with its 4f shell in the core, so the edges leave out any 4f levels.", "By our own rule, a cell is partly crystallised if its cations' strongest Bragg peak is over half a perfect crystal's. Glassy ones have 0.15 to 0.4 of it, and some lie between.", "The hybrid's gaps of these glasses can miss those of real films by about 2 eV either way. Silica's is 9.9 eV against a measured 8.9 (Afanas'ev and Stesmans, 2000)."], "this_stack": {"electron_barrier_ev": 2.547, "hole_barrier_ev": 2.671, "r2scan_gap_at_one_k_point_ev": 1.226}, "mean_of_all_stacks": {"electron_barrier_ev": 2.437, "hole_barrier_ev": 2.782, "percent_with_a_gap": 100.0}, "partly_crystallised": false, "strongest_bragg_peak_of_the_cations": 0.28, "mean_atom_of_the_channel_faces": {"bonds_to_insulator_anions": 1.938, "bonds_to_insulator_cations": 0.0, "bonds_along_the_face": 0.0, "share_with_under_four_bonds": 0.062}, "largest_force_left_ev_angstrom": 0.151, "quench_ps": 13.8, "structure_from_learned_potential": {"lattice_angstrom": [[11.814, 0.0, 0.0], [0.0, 11.814, 0.0], [0.0, 0.0, 31.9]], "sites_fractional": [["Ga", 0.9941, 0.9595, 0.4615], ["Ga", 0.2394, 0.3121, 0.4706], ["Ga", 0.9659, 0.4966, 0.4632], ["Ga", 0.2724, 0.7917, 0.4686], ["Ga", 0.4793, 0.9943, 0.465], ["Ga", 0.7817, 0.2692, 0.4597], ["Ga", 0.4963, 0.4425, 0.4674], ["Ga", 0.7663, 0.7688, 0.4635], ["As", 0.1159, 0.3953, 0.4179], ["Sb", 0.3519, 0.1375, 0.4236], ["As", 0.1355, 0.8725, 0.4151], ["Sb", 0.3844, 0.6216, 0.4262], ["As", 0.6257, 0.3572, 0.4154], ["Sb", 0.8869, 0.1164, 0.4164], ["As", 0.6248, 0.8847, 0.4198], ["Sb", 0.8656, 0.6315, 0.4126], ["Ga", 0.0142, 0.2521, 0.3711], ["Ga", 0.2434, 0.0068, 0.3705], ["Ga", 0.0133, 0.7497, 0.3696], ["Ga", 0.2465, 0.5095, 0.3725], ["Ga", 0.4996, 0.2384, 0.3716], ["Ga", 0.7394, 0.0025, 0.3708], ["Ga", 0.51, 0.7491, 0.3738], ["Ga", 0.7338, 0.496, 0.3698], ["As", 0.125, 0.125, 0.324], ["Sb", 0.375, 0.375, 0.324], ["As", 0.125, 0.625, 0.324], ["Sb", 0.375, 0.875, 0.324], ["As", 0.625, 0.125, 0.324], ["Sb", 0.875, 0.375, 0.324], ["As", 0.625, 0.625, 0.324], ["Sb", 0.875, 0.875, 0.324], ["Ga", 0.0087, 0.0, 0.2777], ["Ga", 0.2413, 0.25, 0.2777], ["Ga", 0.0087, 0.5, 0.2777], ["Ga", 0.2413, 0.75, 0.2777], ["Ga", 0.5087, 0.0, 0.2777], ["Ga", 0.7413, 0.25, 0.2777], ["Ga", 0.5087, 0.5, 0.2777], ["Ga", 0.7413, 0.75, 0.2777], ["As", 0.125, 0.375, 0.2315], ["Sb", 0.375, 0.125, 0.2315], ["As", 0.125, 0.875, 0.2315], ["Sb", 0.375, 0.625, 0.2315], ["As", 0.625, 0.375, 0.2315], ["Sb", 0.875, 0.125, 0.2315], ["As", 0.625, 0.875, 0.2315], ["Sb", 0.875, 0.625, 0.2315], ["Ga", 0.0087, 0.25, 0.1852], ["Ga", 0.2413, 0.0, 0.1852], ["Ga", 0.0087, 0.75, 0.1852], ["Ga", 0.2413, 0.5, 0.1852], ["Ga", 0.5087, 0.25, 0.1852], ["Ga", 0.7413, 0.0, 0.1852], ["Ga", 0.5087, 0.75, 0.1852], ["Ga", 0.7413, 0.5, 0.1852], ["As", 0.125, 0.125, 0.1389], ["Sb", 0.375, 0.375, 0.1389], ["As", 0.125, 0.625, 0.1389], ["Sb", 0.375, 0.875, 0.1389], ["As", 0.625, 0.125, 0.1389], ["Sb", 0.875, 0.375, 0.1389], ["As", 0.625, 0.625, 0.1389], ["Sb", 0.875, 0.875, 0.1389], ["Ga", 0.0088, 0.999, 0.0907], ["Ga", 0.2332, 0.2562, 0.0938], ["Ga", 0.9984, 0.5131, 0.0922], ["Ga", 0.2432, 0.7471, 0.0927], ["Ga", 0.5142, 0.9984, 0.0946], ["Ga", 0.7495, 0.2406, 0.0928], ["Ga", 0.5181, 0.4914, 0.0927], ["Ga", 0.7451, 0.7471, 0.0893], ["As", 0.1142, 0.3841, 0.0501], ["Sb", 0.3748, 0.1252, 0.0533], ["As", 0.1319, 0.8763, 0.0464], ["Sb", 0.3812, 0.6153, 0.0472], ["As", 0.6369, 0.3631, 0.0469], ["Sb", 0.8826, 0.1288, 0.0402], ["As", 0.6328, 0.8857, 0.0434], ["Sb", 0.8783, 0.6333, 0.0363], ["Ga", 0.9908, 0.2928, 0.9963], ["Ga", 0.2704, 0.9895, 0.003], ["Ga", 0.0511, 0.7449, 0.9928], ["Ga", 0.2242, 0.5107, 0.0048], ["Ga", 0.5284, 0.2158, 0.0068], ["Ga", 0.7336, 0.0272, 0.9908], ["Ga", 0.4635, 0.7965, 0.016], ["Ga", 0.7687, 0.4635, 0.9976], ["O", 0.025, 0.289, 0.822], ["O", 0.858, 0.2495, 0.8829], ["O", 0.9135, 0.6384, 0.8107], ["Tm", 0.272, 0.2495, 0.5672], ["O", 0.8076, 0.0322, 0.7053], ["La", 0.7421, 0.9924, 0.5359], ["O", 0.2676, 0.4446, 0.5768], ["Tm", 0.2653, 0.7156, 0.5676], ["O", 0.6399, 0.1933, 0.6646], ["O", 0.8759, 0.087, 0.5842], ["Tm", 0.6208, 0.2414, 0.7283], ["O", 0.378, 0.631, 0.5296], ["Tm", 0.4636, 0.0103, 0.5709], ["O", 0.4436, 0.0601, 0.6363], ["O", 0.4513, 0.4486, 0.8784], ["O", 0.6936, 0.7108, 0.5094], ["O", 0.3512, 0.8599, 0.9868], ["Tm", 0.0854, 0.2194, 0.6434], ["O", 0.2733, 0.4343, 0.9583], ["O", 0.9906, 0.4619, 0.8872], ["O", 0.0965, 0.6374, 0.5811], ["O", 0.6819, 0.8312, 0.8174], ["O", 0.4641, 0.9542, 0.8061], ["O", 0.9197, 0.8374, 0.8657], ["Tm", 0.7768, 0.97, 0.7684], ["Tm", 0.9966, 0.4773, 0.8134], ["La", 0.2466, 0.8316, 0.9102], ["Tm", 0.3129, 0.6561, 0.8235], ["Tm", 0.7718, 0.2131, 0.6172], ["La", 0.6178, 0.9775, 0.6784], ["O", 0.4658, 0.8269, 0.6735], ["Tm", 0.5618, 0.5315, 0.8364], ["Tm", 0.917, 0.1719, 0.7152], ["Tm", 0.5933, 0.2416, 0.5365], ["O", 0.9327, 0.0961, 0.7772], ["Tm", 0.9203, 0.934, 0.6219], ["O", 0.6374, 0.1138, 0.5823], ["Tm", 0.532, 0.8731, 0.8578], ["Tm", 0.2832, 0.2009, 0.7208], ["Tm", 0.039, 0.9173, 0.7138], ["O", 0.617, 0.5775, 0.7721], ["O", 0.445, 0.2602, 0.9604], ["O", 0.7883, 0.2774, 0.7487], ["O", 0.3756, 0.5536, 0.7021], ["O", 0.9597, 0.4375, 0.7514], ["Tm", 0.7963, 0.4273, 0.8961], ["Tm", 0.7944, 0.7169, 0.8469], ["O", 0.2739, 0.0668, 0.9527], ["O", 0.4923, 0.6994, 0.8371], ["O", 0.8527, 0.8328, 0.5693], ["Tm", 0.4773, 0.4515, 0.7416], ["Tm", 0.7072, 0.4908, 0.6471], ["O", 0.0586, 0.8432, 0.9472], ["La", 0.1146, 0.1189, 0.8085], ["Tm", 0.7942, 0.4502, 0.5449], ["Tm", 0.9929, 0.7482, 0.5396], ["O", 0.7061, 0.5797, 0.8726], ["O", 0.5868, 0.4323, 0.5171], ["O", 0.2813, 0.2144, 0.7877], ["O", 0.6395, 0.4224, 0.7084], ["La", 0.0456, 0.7872, 0.8085], ["O", 0.4034, 0.8687, 0.4914], ["Tm", 0.4484, 0.0739, 0.9239], ["Tm", 0.3294, 0.9255, 0.6592], ["O", 0.1899, 0.8141, 0.6935], ["Tm", 0.2685, 0.4661, 0.6444], ["O", 0.315, 0.0254, 0.7172], ["O", 0.2904, 0.6574, 0.6305], ["O", 0.8944, 0.8506, 0.4849], ["O", 0.4637, 0.4595, 0.6314], ["Tm", 0.5613, 0.7521, 0.7712], ["Tm", 0.5328, 0.3994, 0.9316], ["Tm", 0.4719, 0.6543, 0.6495], ["O", 0.5385, 0.6506, 0.5841], ["O", 0.3182, 0.0888, 0.5436], ["O", 0.1435, 0.3016, 0.5188], ["O", 0.6486, 0.3059, 0.8986], ["O", 0.8043, 0.0129, 0.9386], ["O", 0.0411, 0.0298, 0.51], ["Tm", 0.7771, 0.4664, 0.7531], ["O", 0.6122, 0.0718, 0.752], ["Tm", 0.1778, 0.9792, 0.5531], ["Tm", 0.4478, 0.4798, 0.5634], ["O", 0.206, 0.3522, 0.8806], ["O", 0.5747, 0.0445, 0.8779], ["Tm", 0.5503, 0.1192, 0.813], ["O", 0.2314, 0.6445, 0.8839], ["Tm", 0.1041, 0.7152, 0.6429], ["O", 0.054, 0.0819, 0.8788], ["O", 0.1271, 0.5698, 0.6846], ["O", 0.3211, 0.8851, 0.5891], ["Tm", 0.2432, 0.6558, 0.726], ["Tm", 0.7989, 0.7443, 0.6943], ["Tm", 0.3134, 0.9159, 0.7731], ["O", 0.5917, 0.8754, 0.5626], ["O", 0.7294, 0.1106, 0.8276], ["O", 0.6058, 0.1079, 0.9723], ["O", 0.8139, 0.4202, 0.8212], ["O", 0.7944, 0.5739, 0.5931], ["O", 0.5309, 0.2965, 0.7924], ["O", 0.1172, 0.1434, 0.5829], ["O", 0.0892, 0.2585, 0.9538], ["O", 0.1336, 0.617, 0.9748], ["O", 0.5512, 0.0709, 0.5084], ["Tm", 0.9927, 0.4458, 0.6876], ["Tm", 0.0308, 0.2714, 0.8896], ["O", 0.3739, 0.3673, 0.4932], ["O", 0.767, 0.2044, 0.5134], ["Tm", 0.7075, 0.7352, 0.5939], ["O", 0.857, 0.394, 0.4802], ["O", 0.0939, 0.4024, 0.6296], ["O", 0.1594, 0.6273, 0.7859], ["O", 0.8399, 0.5487, 0.6912], ["Tm", 0.2684, 0.2581, 0.936], ["O", 0.6793, 0.4883, 0.9523], ["O", 0.3872, 0.4949, 0.7991], ["O", 0.0207, 0.0509, 0.6691], ["O", 0.1318, 0.9442, 0.7713], ["O", 0.9031, 0.2834, 0.6605], ["O", 0.4199, 0.8997, 0.9072], ["O", 0.0763, 0.8619, 0.5937], ["O", 0.9613, 0.7986, 0.6689], ["O", 0.9323, 0.3468, 0.5664], ["O", 0.4388, 0.2897, 0.7087], ["O", 0.655, 0.6573, 0.6592], ["Tm", 0.0816, 0.4585, 0.5638], ["O", 0.2789, 0.2614, 0.6422], ["O", 0.2459, 0.8358, 0.8353], ["O", 0.8784, 0.3768, 0.9706], ["O", 0.6923, 0.3565, 0.5913], ["O", 0.451, 0.2804, 0.5743], ["O", 0.1053, 0.2437, 0.7108], ["Tm", 0.9846, 0.1904, 0.5387], ["Tm", 0.8476, 0.2408, 0.8117], ["Tm", 0.1549, 0.511, 0.9136], ["Tm", 0.3559, 0.3303, 0.8358], ["Tm", 0.473, 0.2525, 0.6405], ["O", 0.3723, 0.7489, 0.7628], ["O", 0.978, 0.5619, 0.5164], ["O", 0.9122, 0.8417, 0.7538], ["O", 0.173, 0.8016, 0.5159], ["Tm", 0.5218, 0.7417, 0.524], ["O", 0.676, 0.8361, 0.7305], ["Tm", 0.9596, 0.9557, 0.9108], ["O", 0.7516, 0.8618, 0.6433], ["O", 0.377, 0.1916, 0.8814], ["Tm", 0.7198, 0.1412, 0.8963]]}, "structure_after_r2scan": {"lattice_angstrom": [[11.814, 0.0, 0.0], [0.0, 11.814, 0.0], [0.0, 0.0, 31.9]], "sites_fractional": [["Ga", 0.9867, 0.949, 0.4601], ["Ga", 0.2362, 0.3003, 0.4707], ["Ga", 0.9605, 0.4867, 0.4616], ["Ga", 0.2661, 0.7784, 0.4674], ["Ga", 0.4723, 0.9799, 0.4635], ["Ga", 0.776, 0.261, 0.4586], ["Ga", 0.4934, 0.4332, 0.4667], ["Ga", 0.7583, 0.7623, 0.4594], ["As", 0.1141, 0.3884, 0.4178], ["Sb", 0.3495, 0.1301, 0.4237], ["As", 0.1322, 0.8668, 0.4143], ["Sb", 0.3812, 0.6138, 0.4259], ["As", 0.6228, 0.3522, 0.4142], ["Sb", 0.8854, 0.1119, 0.4157], ["As", 0.6204, 0.8814, 0.4172], ["Sb", 0.8658, 0.6263, 0.4111], ["Ga", 0.0126, 0.249, 0.371], ["Ga", 0.2396, 0.0033, 0.3705], ["Ga", 0.0113, 0.7469, 0.3691], ["Ga", 0.2433, 0.5057, 0.3727], ["Ga", 0.4959, 0.2345, 0.3714], ["Ga", 0.7372, 0.0007, 0.3702], ["Ga", 0.5059, 0.7437, 0.3735], ["Ga", 0.7313, 0.4928, 0.3697], ["As", 0.125, 0.125, 0.324], ["Sb", 0.375, 0.375, 0.324], ["As", 0.125, 0.625, 0.324], ["Sb", 0.375, 0.875, 0.324], ["As", 0.625, 0.125, 0.324], ["Sb", 0.875, 0.375, 0.324], ["As", 0.625, 0.625, 0.324], ["Sb", 0.875, 0.875, 0.324], ["Ga", 0.0087, 0.0, 0.2777], ["Ga", 0.2413, 0.25, 0.2777], ["Ga", 0.0087, 0.5, 0.2777], ["Ga", 0.2413, 0.75, 0.2777], ["Ga", 0.5087, 0.0, 0.2777], ["Ga", 0.7413, 0.25, 0.2777], ["Ga", 0.5087, 0.5, 0.2777], ["Ga", 0.7413, 0.75, 0.2777], ["As", 0.125, 0.375, 0.2315], ["Sb", 0.375, 0.125, 0.2315], ["As", 0.125, 0.875, 0.2315], ["Sb", 0.375, 0.625, 0.2315], ["As", 0.625, 0.375, 0.2315], ["Sb", 0.875, 0.125, 0.2315], ["As", 0.625, 0.875, 0.2315], ["Sb", 0.875, 0.625, 0.2315], ["Ga", 0.0087, 0.25, 0.1852], ["Ga", 0.2413, 0.0, 0.1852], ["Ga", 0.0087, 0.75, 0.1852], ["Ga", 0.2413, 0.5, 0.1852], ["Ga", 0.5087, 0.25, 0.1852], ["Ga", 0.7413, 0.0, 0.1852], ["Ga", 0.5087, 0.75, 0.1852], ["Ga", 0.7413, 0.5, 0.1852], ["As", 0.125, 0.125, 0.1389], ["Sb", 0.375, 0.375, 0.1389], ["As", 0.125, 0.625, 0.1389], ["Sb", 0.375, 0.875, 0.1389], ["As", 0.625, 0.125, 0.1389], ["Sb", 0.875, 0.375, 0.1389], ["As", 0.625, 0.625, 0.1389], ["Sb", 0.875, 0.875, 0.1389], ["Ga", 0.0083, 0.0, 0.0893], ["Ga", 0.2317, 0.2591, 0.0941], ["Ga", 0.9985, 0.5137, 0.0917], ["Ga", 0.2425, 0.7482, 0.0926], ["Ga", 0.5107, 0.0036, 0.0944], ["Ga", 0.7495, 0.24, 0.0925], ["Ga", 0.5138, 0.496, 0.0922], ["Ga", 0.7456, 0.7482, 0.0903], ["As", 0.1181, 0.3895, 0.0487], ["Sb", 0.3728, 0.1325, 0.0529], ["As", 0.1308, 0.871, 0.0444], ["Sb", 0.3826, 0.6267, 0.0439], ["As", 0.6287, 0.3602, 0.0488], ["Sb", 0.8834, 0.1327, 0.0376], ["As", 0.6406, 0.8934, 0.0456], ["Sb", 0.8714, 0.6311, 0.0368], ["Ga", 0.985, 0.3064, 0.9957], ["Ga", 0.2641, 0.9959, 0.0045], ["Ga", 0.0396, 0.7377, 0.9924], ["Ga", 0.2302, 0.5136, 0.0015], ["Ga", 0.5227, 0.2223, 0.0036], ["Ga", 0.7283, 0.0301, 0.9896], ["Ga", 0.4727, 0.8134, 0.0166], ["Ga", 0.7511, 0.4641, 0.0003], ["O", 0.0063, 0.273, 0.8216], ["O", 0.8373, 0.2394, 0.8876], ["O", 0.8827, 0.6117, 0.8031], ["Tm", 0.2625, 0.2282, 0.5678], ["O", 0.7664, 0.0398, 0.7096], ["La", 0.735, 0.9677, 0.5345], ["O", 0.2611, 0.4243, 0.5764], ["Tm", 0.2569, 0.6925, 0.5658], ["O", 0.6287, 0.1705, 0.6607], ["O", 0.8683, 0.0635, 0.5816], ["Tm", 0.6261, 0.2054, 0.7247], ["O", 0.3691, 0.6098, 0.5261], ["Tm", 0.4561, 0.99, 0.5704], ["O", 0.4308, 0.0367, 0.6357], ["O", 0.4283, 0.4526, 0.8672], ["O", 0.6793, 0.7013, 0.5026], ["O", 0.393, 0.913, 0.9869], ["Tm", 0.0787, 0.1937, 0.6459], ["O", 0.2827, 0.4383, 0.9548], ["O", 0.9706, 0.4498, 0.8838], ["O", 0.0868, 0.6165, 0.5811], ["O", 0.666, 0.8155, 0.8172], ["O", 0.4359, 0.9352, 0.8082], ["O", 0.9083, 0.8098, 0.8632], ["Tm", 0.7496, 0.9516, 0.7701], ["Tm", 0.9928, 0.4649, 0.8104], ["La", 0.2144, 0.8027, 0.9033], ["Tm", 0.3153, 0.6104, 0.829], ["Tm", 0.7643, 0.1877, 0.6164], ["La", 0.6, 0.9504, 0.6776], ["O", 0.4564, 0.8032, 0.6715], ["Tm", 0.594, 0.4458, 0.8344], ["Tm", 0.9058, 0.1495, 0.7176], ["Tm", 0.5856, 0.2204, 0.5351], ["O", 0.9078, 0.0736, 0.7802], ["Tm", 0.9145, 0.9085, 0.6201], ["O", 0.6308, 0.0918, 0.5802], ["Tm", 0.5116, 0.8539, 0.8581], ["Tm", 0.2833, 0.1658, 0.7215], ["Tm", 0.0351, 0.8922, 0.7119], ["O", 0.5999, 0.5427, 0.7737], ["O", 0.4417, 0.268, 0.9578], ["O", 0.7827, 0.2612, 0.7493], ["O", 0.367, 0.5206, 0.6985], ["O", 0.952, 0.4162, 0.7489], ["Tm", 0.7874, 0.4189, 0.9033], ["Tm", 0.7752, 0.6926, 0.8448], ["O", 0.2518, 0.0769, 0.9553], ["O", 0.4768, 0.6868, 0.8364], ["O", 0.8425, 0.8081, 0.568], ["Tm", 0.4675, 0.4197, 0.7409], ["Tm", 0.6859, 0.468, 0.6457], ["O", 0.0353, 0.8322, 0.9461], ["La", 0.0968, 0.1007, 0.8051], ["Tm", 0.7799, 0.4263, 0.5438], ["Tm", 0.9867, 0.728, 0.5389], ["O", 0.6957, 0.5582, 0.875], ["O", 0.5827, 0.4145, 0.5162], ["O", 0.2823, 0.1766, 0.7886], ["O", 0.6321, 0.395, 0.7073], ["La", 0.0261, 0.761, 0.8048], ["O", 0.3977, 0.8541, 0.4892], ["Tm", 0.4243, 0.0451, 0.9275], ["Tm", 0.3169, 0.8949, 0.6578], ["O", 0.1826, 0.7847, 0.6952], ["Tm", 0.2592, 0.4411, 0.6443], ["O", 0.3032, 0.9907, 0.7158], ["O", 0.2828, 0.6343, 0.6283], ["O", 0.8832, 0.8445, 0.4831], ["O", 0.468, 0.4363, 0.6301], ["Tm", 0.5455, 0.7178, 0.7736], ["Tm", 0.5022, 0.4178, 0.9277], ["Tm", 0.4598, 0.6301, 0.6498], ["O", 0.526, 0.632, 0.5831], ["O", 0.3104, 0.0693, 0.5427], ["O", 0.1394, 0.2838, 0.5179], ["O", 0.6232, 0.3235, 0.8917], ["O", 0.7853, 0.0055, 0.9361], ["O", 0.039, 0.0151, 0.5082], ["Tm", 0.7672, 0.4479, 0.7512], ["O", 0.5834, 0.0528, 0.7568], ["Tm", 0.1714, 0.9585, 0.5522], ["Tm", 0.4407, 0.4603, 0.562], ["O", 0.1905, 0.3405, 0.8786], ["O", 0.551, 0.0263, 0.8811], ["Tm", 0.5148, 0.1047, 0.8155], ["O", 0.2148, 0.6168, 0.8854], ["Tm", 0.1015, 0.687, 0.645], ["O", 0.0349, 0.0665, 0.8772], ["O", 0.123, 0.5396, 0.685], ["O", 0.3156, 0.8621, 0.5861], ["Tm", 0.2359, 0.5965, 0.7353], ["Tm", 0.7915, 0.7268, 0.6956], ["Tm", 0.2963, 0.8792, 0.7726], ["O", 0.5852, 0.8548, 0.5626], ["O", 0.697, 0.1079, 0.831], ["O", 0.6032, 0.1144, 0.9704], ["O", 0.7736, 0.3982, 0.8189], ["O", 0.7754, 0.5518, 0.5907], ["O", 0.5118, 0.2966, 0.798], ["O", 0.1087, 0.1228, 0.5838], ["O", 0.0822, 0.2918, 0.9511], ["O", 0.1254, 0.6114, 0.9737], ["O", 0.5461, 0.051, 0.5069], ["Tm", 0.9755, 0.4284, 0.6845], ["Tm", 0.0151, 0.2531, 0.8885], ["O", 0.371, 0.3577, 0.4914], ["O", 0.762, 0.1952, 0.5118], ["Tm", 0.6951, 0.7158, 0.5956], ["O", 0.8456, 0.3904, 0.4773], ["O", 0.0857, 0.3763, 0.6289], ["O", 0.1284, 0.5903, 0.7923], ["O", 0.8262, 0.5304, 0.6889], ["Tm", 0.2653, 0.2553, 0.9344], ["O", 0.6568, 0.4784, 0.9557], ["O", 0.3263, 0.4655, 0.7844], ["O", 0.9941, 0.0246, 0.6684], ["O", 0.1158, 0.9239, 0.7715], ["O", 0.8987, 0.26, 0.6615], ["O", 0.384, 0.8807, 0.9042], ["O", 0.0712, 0.8401, 0.5924], ["O", 0.9544, 0.7729, 0.6672], ["O", 0.9248, 0.3293, 0.564], ["O", 0.4396, 0.2566, 0.7093], ["O", 0.6436, 0.6386, 0.6581], ["Tm", 0.0744, 0.4383, 0.5628], ["O", 0.2709, 0.2418, 0.6434], ["O", 0.2213, 0.798, 0.832], ["O", 0.866, 0.3863, 0.9715], ["O", 0.6839, 0.3305, 0.5904], ["O", 0.4421, 0.2594, 0.5729], ["O", 0.1016, 0.1911, 0.7147], ["Tm", 0.9756, 0.1698, 0.5388], ["Tm", 0.8262, 0.2238, 0.8139], ["Tm", 0.1304, 0.4892, 0.9158], ["Tm", 0.3333, 0.3153, 0.8329], ["Tm", 0.4656, 0.2326, 0.6398], ["O", 0.3588, 0.7109, 0.7631], ["O", 0.9811, 0.5486, 0.5141], ["O", 0.8944, 0.8272, 0.7485], ["O", 0.1644, 0.7837, 0.5136], ["Tm", 0.5123, 0.7244, 0.5231], ["O", 0.6598, 0.8143, 0.7313], ["Tm", 0.9352, 0.9397, 0.9074], ["O", 0.746, 0.8453, 0.6446], ["O", 0.3662, 0.1809, 0.8821], ["Tm", 0.6854, 0.1432, 0.8987]]}, "definitions": "The barrier for holes is the channel's valence edge less the insulator's, and that for electrons is the insulator's conduction edge less the channel's. By our own rule, the glass's valence edge passes over one filled level for every 20 anions, which in oxides usually puts it 0.2 to 0.7 eV under the highest, and with nitrogen can put it further. Its conduction edge passes over up to as many empty levels that are spread over fewer than ten atoms.", "run_times": ["r²SCAN and HSE06 on the channel's crystal in our DFT code (8 atoms): 91 s on 16 vCPUs (AMD EPYC).", "melt, quench and vibrations of the glass with PET-MAD, 6 runs (100 atoms): 745 to 1,384 s each on 4 vCPUs (AMD EPYC, Intel Xeon).", "r²SCAN relaxation of the glass in our DFT code, 6 runs (100 atoms): 175 to 673 s each on 16 vCPUs (AMD EPYC, Intel Xeon).", "levels of the glass in our DFT code, once with HSE06 and twice with dielectric-dependent PBE0, 6 runs (100 atoms): 272 to 358 s each on 16 vCPUs (AMD EPYC, Intel Xeon).", "melt and quench of the insulator on the channel with PET-MAD, 10 runs (235 atoms): 714 to 1,458 s each on 16 vCPUs (AMD EPYC, Intel Xeon).", "r²SCAN relaxation of the stack in our DFT code, 10 runs (235 atoms): 340 to 862 s each on 16 vCPUs (AMD EPYC, Intel Xeon)."]}